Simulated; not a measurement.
{"formula": "Na2LiBiCl6", "space_group": "R3", "property": "Bader charges", "method": {"name": "r²SCAN+rVV10, with Bader's analysis of the density", "program": "our DFT code", "known_error": "In our tests on over 100 crystals, our DFT code's and VASP's mean charges of an element differed by 0.01 e in the median, and by about 0.3 e at most, in perchlorates, where our DFT code's match a calculation with all the electrons."}, "notes": ["A Bader charge is not an oxidation state: in a salt it's usually smaller, and in an alloy it also counts how the atoms share the space.", "Our own script averages the atoms' charges, and gives any maximum of the density on a bond between two like atoms of a non-metal or metalloid to those atoms.", "The values leave out spin–orbit coupling.", "The remaining notes are on the crystal's structure and ground state.", "Without spin–orbit coupling, the gap in r²SCAN+rVV10 of a compound of Pb, Bi or Po can be far wider than the real one, as it is in PbTe and Bi₂Te₃.", "With spin–orbit coupling a gap in r²SCAN+rVV10 is usually too narrow, so it needn't be nearer the real one than the gap without."], "structure": {"cell": {"a": 6.827, "c": 18.246}, "sites": [["Na", "3a", 0, 0, 0], ["Na", "3a", 0, 0, 0.498], ["Li", "3a", 0, 0, 0.2048], ["Bi", "3a", 0, 0, 0.6971], ["Cl", "9b", 0.0331, 0.691, 0.2692], ["Cl", "9b", 0.0438, 0.3576, 0.7734]], "relaxed_in": "r²SCAN+rVV10", "starting_structure": "a calculated one from the Alexandria database"}, "values": {"mean_charges_e": {"Na": 0.88, "Li": 0.92, "Bi": 1.76, "Cl": -0.74}, "mean_basin_volumes_Å3": {"Na": 9.2, "Li": 3.9, "Bi": 20.3, "Cl": 33.5}}, "ground_state": {"method": "r²SCAN+rVV10", "program": "our DFT code", "energy_above_hull_meV_per_atom": 14, "magnetic_order": "none"}, "run_times": {"this_property": ["Our DFT code, r²SCAN+rVV10 single point with Bader charges (10 atoms, 196 k-points): 34 s on 4 vCPUs (Intel Xeon)."]}}